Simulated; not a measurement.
{"formula": "AgSn2Bi", "space_group": "R-3m", "property": "optical response and colour of a metal", "method": {"name": "r²SCAN+rVV10", "program": "dft", "known_error": "In our tests on 21 metals, its reflectance near 633 nm missed the measured one by 4 percentage points in the median, but by 19 to 28 in copper, TiN and AuAl₂, and in an earlier test by 38 in VN."}, "notes": ["The spectrum is that of independent particles, without local fields or spin–orbit coupling. The free electrons' damping isn't calculated, but taken as 0.1 eV. The transitions between bands are smeared by 0.1 eV, and their lifetimes, which would smooth peaks and dips, are left out.", "A reflectance is a flat surface's at normal incidence, and the colour is that of its mirror reflection in daylight. They and ε are means over polarisations. The film is free-standing and has that mean ε, and the sunlight is AM1.5G. The sphere is far smaller than the wavelength, and a value for a range is a mean over photon energy. The dip is the lowest clear local minimum from 390 to 750 nm, and its place is only rough.", "r²SCAN+rVV10 puts the filled d bands of Ag too high, so any transitions from them begin too low, in a true metal by some tenths of an eV.", "The lowest plasmon is taken as the first energy at which ε₁ rises through zero with an ε₂ under 2, or under 5 if that zero is sharp. The strongest peak of energy loss can lie far higher. Over 8 eV ε₁ often grazes zero, so the plasmon can be many eV wide, and another zero could have counted. Its energy hasn't been tested against measurement."], "structure": {"cell": {"a": 3.31, "c": 32.812}, "sites": [["Ag", "3a", 0, 0, 0], ["Sn", "6c", 0, 0, 0.4034], ["Bi", "3b", 0, 0, 0.5]], "relaxed_in": "r²SCAN+rVV10", "starting_structure": "a calculated one from the Alexandria database"}, "values": {"unscreened_plasma_energy_of_free_electrons_eV": 9.37, "least_unscreened_plasma_energy_over_polarisations_eV": 8.39, "polarisation_of_plasmon_and_onset": "across c", "lowest_plasmon_eV": 12.43, "interband_onset_eV": null, "reflectance_percent": {"450 nm": 78, "550 nm": 85, "633 nm": 86, "650 nm": 86}, "permittivity_at_633_nm": {"ε1": -30, "ε2": 14}, "dip_in_reflectance": {"wavelength_nm": 480, "reflectance_percent": 75}, "interband_ε2": {"0.5 eV": 80, "0.75 eV": 55, "1 eV": 39, "1.25 eV": 26, "1.5 eV": 18, "2 eV": 12, "3 eV": 7.4, "5 eV": 3.1}, "plasmonic_quality_−ε1/ε2_at_633_nm": 2.1, "colour_CIELAB": {"L*": 93, "a*": 0, "b*": 5, "C*": 5}, "sunlight_absorbed_by_an_opaque_piece_percent": 14, "daylight_through_a_10_nm_film_percent": 22, "width_of_hyperbolic_range_eV": 0.0, "absorption_of_a_small_sphere_in_water_um2_per_um3": {"400 to 700 nm": 8.8, "700 to 1350 nm": 1.3}, "mean_interband_ε2_from_800_to_2500_nm": 41}, "ground_state": {"method": "r²SCAN+rVV10", "program": "dft", "energy_above_hull_meV_per_atom": 157, "magnetic_order": "none"}, "notes_on_the_results": {"notes": ["The free electrons' plasma energy is 9.37 eV (9.8 across c and 8.4 along c). The plasmon is given for light polarised across c, where the crystal conducts best. With the transitions between bands, the lowest plasmon lies at 12.43 eV, where that polarisation's ε₁ rises through zero and ε₂, with the free electrons' part, is 0.63. By axis, the lowest plasmons are: none under 8 eV across c and 5.04 eV along c.", "Up to 8 eV, the mean ε₂ of the transitions between bands has local peaks of 11 at 2.7 eV and 4.5 at 5.3 eV. For light polarised across c, the ε₂ of the transitions between bands is already over 1 at 0.3 eV, the lowest energy that is looked at, so no onset is given. A clear window, in which it stays under 1 just above the plasmon, is looked for only where the plasmon lies under 5 eV.", "The absorption of a small sphere of it in water has no strong, clear peak between 0.5 and 5 eV, but rises to 116 μm² per μm³ by 5 eV. The sphere's plasmon needs ε₁ near −3.5 and a small ε₂.", "From 5.04 eV to 5.16 eV, ε₁ is negative for one polarisation and positive for another. But to count as hyperbolic it has to be larger in size than ε₂ in both, and no such range is 0.05 eV wide. Within that stretch it comes nearest at 5.08 eV, where ε is −5.0 + 3.1i across c and 0.36 + 4.6i along c."]}, "run_times": {"this_property": ["r²SCAN+rVV10 single point with independent-particle optics (4 atoms, 675 k-points, 64 bands, k·p interpolation between the k-points): 58 s on 4 vCPUs (Intel Xeon)."]}}